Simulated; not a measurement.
{"material": "amorphous Nb₂O₅", "defect": "Ta in place of Nb", "method": "These results are calculated by density functional theory, in the hybrid HSE06 unless a key names another functional. The film is modelled by 6 periodic cells, with no surface, which were chosen from 8 for a low energy and a wide gap. First the learned potential PET-MAD-S 1.6 quenched them from the melt at about 60 K/ps, with springs to keep hot anions from pairing. r²SCAN then aged each by keeping whichever of over 100 local disturbances lowered it, and r²SCAN+rVV10 relaxed it to zero stress. Plain r²SCAN then relaxed its atoms once more. Each site is a random Nb atom of a cell. The film only relaxes about the defect, and isn't melted or annealed with it, so an impurity that was there during growth may be bonded otherwise. Our plane-wave PAW DFT code relaxed each charge at fixed volume and spin, first in r²SCAN (500 eV) from distorted starts and from the neighbouring charges' structures, and then in HSE06 (450 eV) from the best of those, at Γ. Spin–orbit coupling and zero-point motion are left out. Charged cells have Kumagai and Oba's correction, and vertical levels that of Gake et al., both in our own code, with the film's dielectric constants from perturbation theory in r²SCAN, at Γ in one to three of its cells.", "known_error": "In our tests, mostly on vacancies, H and main-group guests in oxides and nitrides, a site's thermodynamic level in HSE06 moved by 0.05 eV in VASP at the same structures (root mean square), by 0.2 in a cell four times as large, and by 0.2 with 60% more starts, which moved a mean of six sites by 0.1. Most hardly moved, and a few by 1 eV or more. Those starts moved HSE06's vertical levels by 0.4 eV, and formation energies in both HSE06 and r²SCAN by 0.2, apart from two sites in Si₃N₄. Where we compared them, HSE06's gaps of such cells lay from about 1.5 eV under measured ones (SiO₂ and AlN) to about 1 over (Nb₂O₅), so whether a level near an edge is in a real film's gap isn't settled.", "check_against_measurements": "In HSE06, eleven vertical levels in amorphous oxides were 0.9 eV from measured absorption, photoemission and detrapping energies (root mean square), which misses our bar of 0.6, though an absorption also has the attraction that these leave out. The error in a change was 1.2 eV, against 2.1 for predicting none. HSE06's thermodynamic levels in two silicate glasses failed against redox potentials in melts: under 80% of pairs were in order, and changes were worse than predicting none. A melt compensates each charge and these cells don't, and the errors follow the defect's charge, by about 1 eV for each unit.", "warnings": ["Some of these results are doubtful; see the notes after them."], "definitions": "A level is the Fermi level at which two relaxed charges are equal in energy, whatever barrier lies between them. A vertical level keeps the atoms of its first charge, and has no attraction between electron and hole. Each method's edges are its own highest filled and lowest empty levels of the same cell with nothing added. They can be tail states, and they and the film's own traps can lie on the miscoordinated atoms that a fast quench leaves. U is the level at which a charge gains an electron less that at which it loses one. It is given only at sites where every carrier is on or beside the defect, and the spin on the Ta changes in both steps with no bond between anions made or broken, so its mean needn't be the difference of the mean levels. A carrier counts as spread if under about half of it lies in a sphere of 15 atoms' volume. So small a cell can't hold a shallow, hydrogen-like state. A state with no unpaired electron is spin-restricted. Each method has its own state of each charge, which is the lowest that it found, except that one with a spread carrier has to be 0.7 eV lower to count, and one with a carrier trapped elsewhere 0.5 eV. Charges that weren't tried can be lower, as the film itself can trap further carriers. A bond is any contact within 0.45 Å of the covalent radii's sum that no third atom bridges at over 80°. Formation energies have the Fermi level at the method's own valence edge, and exchange atoms with bcc Ta and bcc Nb. They leave out what the glass itself gained, where undoing the defect shows a gain. If the Ta held all the change, its formal valence would be the charge plus 5. An atom's spin or share is that in its Voronoi cell.", "charges_tried": ["+1", "0", "−1", "−2"], "site": "5 of 6", "place_angstrom": [5.29, 5.58, -1.07], "bonds_of_the_Nb_that_was_there_in_r2scan": "O at 1.80, O at 1.91, O at 1.97, O at 2.03, O at 2.18, O at 2.23 Å", "the_host_cells_atoms_by_number_of_bonds_in_r2scan": {"Nb": {"4": 1, "5": 11, "6": 17, "7": 1}, "O": {"1": 2, "2": 53, "3": 20}}, "structure_before_relaxing_made_from_the_r2scan_host": {"lattice_angstrom": [[11.765, 0.346, 0.463], [0.338, 11.772, 0.193], [0.458, 0.195, 11.737]], "positions_angstrom": {"Nb1": [0.79, 10.2, 6.24], "Nb2": [12.47, 1.19, 11.89], "Nb3": [1.49, 6.69, 4.78], "Nb4": [4.36, 4.09, 1.73], "Nb5": [7.55, 4.98, 6.65], "Nb6": [2.2, 2.2, 2.09], "Nb7": [11.24, 4.15, 4.34], "Nb8": [8.35, 6.76, 0.3], "Nb9": [4.8, 3.25, 8.21], "Nb10": [9.08, 1.04, 11.5], "Nb11": [4.01, 11.77, 6.88], "Nb12": [5.08, 6.5, 4.51], "Nb13": [8.34, 4.84, 3.07], "Nb14": [8.82, 11.55, 6.56], "Nb15": [6.08, 11.18, 3.95], "Nb16": [5.52, 1.91, 11.16], "Nb17": [8.27, 1.8, 3.25], "Nb18": [3.33, 7.57, 1.54], "Nb19": [2.2, 5.88, 8.24], "Nb20": [0.61, 7.03, 11.44], "Nb21": [7.99, 2.19, 8.16], "Nb22": [2.38, 4.13, 10.76], "Nb23": [0.87, 10.51, 2.73], "Nb24": [4.65, 8.54, 8.69], "Nb25": [7.08, 8.17, 2.81], "Nb26": [10.36, 7.91, 3.52], "Nb27": [7.58, 8.54, 6.24], "Nb28": [1.49, 10.06, 9.87], "Nb29": [3.66, 10.77, 0.98], "O30": [5.0, 7.68, 2.79], "O31": [10.03, 5.67, 3.71], "O32": [2.4, 11.08, 11.59], "O33": [6.15, 8.44, 7.46], "O34": [8.79, 1.87, 9.79], "O35": [7.27, 10.56, 5.39], "O36": [6.18, 8.22, 4.78], "O37": [1.01, 4.97, 4.19], "O38": [5.41, 7.64, 10.11], "O39": [1.24, 6.86, 9.46], "O40": [8.56, 4.01, 7.96], "O41": [12.62, 10.05, 8.58], "O42": [7.14, 1.39, 11.82], "O43": [10.91, 3.61, 5.91], "O44": [2.01, 7.26, 0.27], "O45": [4.13, 2.13, 1.07], "O46": [5.83, 4.9, 9.09], "O47": [11.71, 11.99, 1.97], "O48": [2.35, 9.48, 2.19], "O49": [8.15, 4.3, 5.12], "O50": [5.01, 11.99, 11.35], "O51": [-0.39, 7.15, 4.54], "O52": [7.17, 3.37, 2.74], "O53": [10.77, 10.81, 6.53], "O54": [2.12, 0.3, 1.94], "O55": [8.61, 5.14, 1.19], "O56": [8.76, 0.69, 4.69], "O57": [9.37, 1.28, 7.24], "O58": [3.56, 5.47, 10.35], "O59": [3.63, 4.52, 7.63], "O60": [12.64, 12.24, 10.32], "O61": [10.8, 1.99, 11.67], "O62": [3.57, 7.28, 7.94], "O63": [3.97, 2.9, 10.03], "O64": [6.37, 3.26, 7.07], "O65": [7.06, 0.58, 7.3], "O66": [2.55, 4.09, 1.18], "O67": [3.44, 6.8, 5.23], "O68": [3.22, 9.37, 9.68], "O69": [2.2, 11.53, 6.79], "O70": [5.84, 5.68, 6.0], "O71": [1.29, 6.07, 6.66], "O72": [4.59, 11.41, 5.15], "O73": [4.83, 11.02, 2.43], "O74": [0.92, 5.17, 11.52], "O75": [8.89, 7.62, 2.11], "O76": [12.29, 9.37, 11.46], "O77": [0.57, 2.5, 2.91], "O78": [7.6, 6.19, 10.76], "O79": [6.26, 2.19, 9.37], "O80": [4.62, 9.24, 12.29], "O81": [9.64, 3.17, 3.31], "O82": [1.54, 4.19, 9.13], "O83": [4.03, 1.69, 7.37], "O84": [4.74, 5.02, 3.33], "O85": [11.38, 7.35, 1.97], "O86": [6.39, 1.06, 3.55], "O87": [2.25, 7.05, 3.0], "O88": [1.86, 2.34, 11.74], "O89": [3.43, 2.86, 3.23], "O90": [4.37, 5.96, 0.87], "O91": [8.67, 0.84, 1.8], "O92": [1.03, 11.16, 4.41], "O93": [6.87, 7.86, 0.9], "O94": [7.15, 10.0, 2.79], "O95": [8.67, 8.35, 4.41], "O96": [5.46, 3.9, 0.05], "O97": [7.09, 6.17, 3.48], "O98": [10.44, 7.38, 11.3], "O99": [9.7, 11.16, 11.33], "O100": [4.34, -1.3, 7.75], "O101": [11.19, 9.64, 3.36], "O102": [1.41, 8.65, 5.49], "O103": [8.65, 9.69, 7.24], "O104": [8.22, 6.78, 6.69], "Ta105": [5.29, 5.58, -1.07]}}, "gap_in_hse06_ev": 4.34, "gap_in_r2scan_ev": 3.25, "levels": [{"charges": "+1/0", "above_valence_edge_in_hse06_ev": 1.1, "below_conduction_edge_in_hse06_ev": 3.24, "above_valence_edge_in_r2scan_ev": 0.49, "notes_on_hse06": ["Here the spin changes on the atoms beside the Ta, and hardly on the Ta itself."]}, {"charges": "0/−1", "above_valence_edge_in_hse06_ev": 3.86, "below_conduction_edge_in_hse06_ev": 0.47, "above_valence_edge_in_r2scan_ev": 3.11, "notes_on_hse06": ["Here a carrier lies mainly on the film's atoms beyond the defect's first neighbours at charge −1, in a trap that the film has anyway or that the defect made."]}, {"charges": "−1/−2", "above_valence_edge_in_hse06_ev": 4.22, "below_conduction_edge_in_hse06_ev": 0.12, "above_valence_edge_in_r2scan_ev": 3.34, "notes_on_hse06": ["Here a carrier lies mainly on the film's atoms beyond the defect's first neighbours at charge −1 and −2, in a trap that the film has anyway or that the defect made."]}], "vertical_levels": [{"from_charge": "+1", "to_charge": "0", "above_valence_edge_in_hse06_ev": 3.2, "below_conduction_edge_in_hse06_ev": 1.14}], "gained_by_the_glass_itself_in_r2scan_ev": 0.04, "states_in_hse06": [{"charge": "+1", "unpaired_electrons": 1, "carriers": "on or beside the defect", "lowest_of_the_charges_tried_at_fermi_levels": "below 1.10 eV", "formation_energy_in_r2scan_ev": -1.19, "correction_included_in_hse06_ev": 0.02, "bonds_of_the_added_Ta": "O at 1.90, O at 1.91, O at 2.00, O at 2.02, O at 2.06, O at 2.09 Å", "atoms_with_most_spin": [{"atom": "O96", "spin": 0.84, "from_the_added_atom_angstrom": 2.1, "bonds": "Ta at 2.09, Nb at 2.13 Å"}], "other_minima": [{"uncorrected_energy_over_this_in_hse06_ev": 0.37, "unpaired_electrons": 1, "carriers": "some trapped elsewhere in the film"}], "unpaired_electrons_tried_in_either_method": [1], "starts": {"HSE06": 3, "r²SCAN": 12}, "largest_force_ev_per_angstrom": 0.04, "relaxed_positions_of_atoms_that_moved_over_0.15_angstrom": {"Nb1": [0.68, 10.34, 6.42], "Nb2": [12.37, 1.37, 11.77], "Nb3": [1.29, 6.83, 4.96], "Nb4": [4.99, 3.76, 2.04], "Nb5": [7.37, 5.11, 6.96], "Nb8": [8.47, 6.61, 0.4], "Nb9": [4.89, 3.16, 8.11], "Nb10": [9.37, 1.12, 11.13], "Nb13": [8.24, 4.85, 3.43], "Nb14": [8.79, 11.5, 6.24], "Nb16": [5.89, 1.73, 10.95], "Nb17": [8.22, 1.76, 3.04], "Nb18": [3.01, 7.96, 1.87], "Nb20": [0.78, 6.87, 11.49], "Nb21": [8.07, 2.17, 7.84], "Nb22": [2.76, 4.07, 10.86], "Nb23": [0.7, 10.78, 2.68], "Nb26": [10.45, 8.01, 3.41], "Nb28": [1.55, 10.09, 10.03], "Nb29": [3.54, 10.91, 0.96], "O30": [4.57, 7.44, 2.69], "O32": [2.18, 11.06, 11.8], "O33": [6.07, 8.58, 7.37], "O34": [9.12, 1.6, 9.3], "O36": [6.07, 8.2, 4.61], "O37": [0.84, 5.14, 4.33], "O38": [5.55, 7.56, 10.0], "O39": [1.46, 6.72, 9.62], "O41": [12.55, 10.29, 8.74], "O42": [7.41, 0.72, 11.14], "O44": [2.18, 7.08, 0.53], "O45": [5.4, 2.18, 0.97], "O46": [6.13, 5.04, 8.71], "O47": [11.65, 12.4, 2.01], "O48": [2.28, 9.73, 2.36], "O49": [7.99, 4.53, 5.27], "O50": [4.88, 12.16, 11.43], "O51": [-0.56, 7.32, 4.6], "O52": [6.97, 3.42, 2.82], "O53": [10.67, 11.06, 6.71], "O55": [8.55, 5.14, 1.41], "O56": [8.79, 0.43, 4.19], "O57": [9.1, 1.61, 6.44], "O58": [4.01, 5.39, 10.47], "O60": [13.07, 12.44, 10.29], "O61": [10.83, 2.37, 11.4], "O63": [4.22, 2.82, 9.95], "O64": [6.4, 3.18, 6.91], "O65": [7.24, 0.34, 7.26], "O66": [3.16, 3.7, 1.05], "O69": [2.15, 11.6, 6.65], "O71": [1.25, 6.06, 6.84], "O73": [4.71, 11.15, 2.44], "O74": [1.33, 5.07, 11.67], "O75": [8.99, 7.81, 2.02], "O76": [12.48, 9.18, 11.51], "O77": [0.72, 2.77, 2.96], "O78": [7.85, 6.27, 10.66], "O79": [6.4, 2.04, 9.08], "O80": [4.46, 9.39, 12.36], "O81": [9.49, 3.16, 3.43], "O82": [1.84, 4.16, 9.26], "O84": [4.65, 4.88, 3.5], "O85": [11.48, 7.24, 2.08], "O87": [1.85, 7.42, 3.27], "O89": [3.73, 2.46, 3.09], "O90": [5.41, 5.02, 0.71], "O91": [8.51, 1.25, 1.37], "O92": [0.74, 11.2, 4.39], "O93": [6.89, 7.62, 1.02], "O94": [6.97, 9.95, 2.68], "O96": [6.2, 3.51, -0.96], "O97": [6.94, 6.19, 3.41], "O98": [10.67, 7.05, 11.48], "O99": [10.8, 11.54, 11.39], "O100": [4.19, -1.26, 7.8], "O101": [11.13, 9.76, 3.16], "O102": [1.23, 8.75, 5.79], "O103": [8.7, 9.61, 6.97], "O104": [8.07, 6.84, 6.82], "Ta105": [5.59, 5.49, -1.24]}}, {"charge": "0", "unpaired_electrons": 0, "lowest_of_the_charges_tried_at_fermi_levels": "above 1.10 eV and below 3.86 eV", "formation_energy_in_r2scan_ev": -0.69, "bonds_of_the_added_Ta": "O at 1.82, O at 1.94, O at 1.94, O at 2.04, O at 2.11, O at 2.17 Å", "unpaired_electrons_tried_in_either_method": [0], "starts": {"HSE06": 1, "r²SCAN": 11}, "largest_force_ev_per_angstrom": 0.021, "relaxed_positions_of_atoms_that_moved_over_0.15_angstrom": {"Nb4": [4.41, 4.3, 1.59], "Nb6": [2.36, 2.13, 2.25], "Nb8": [8.32, 6.59, 0.28], "Nb16": [5.61, 2.07, 11.21], "Nb23": [0.76, 10.39, 2.67], "Nb25": [7.03, 8.02, 2.82], "O33": [6.07, 8.65, 7.39], "O38": [5.44, 7.68, 9.97], "O41": [12.73, 10.17, 8.53], "O42": [7.21, 1.55, 11.83], "O43": [11.14, 3.34, 5.78], "O45": [4.28, 2.32, 1.31], "O46": [5.88, 4.95, 8.92], "O47": [11.67, 11.82, 1.88], "O49": [8.22, 4.47, 5.18], "O50": [5.03, 12.18, 11.52], "O52": [7.2, 3.44, 2.9], "O54": [2.0, 0.32, 1.68], "O55": [8.53, 4.93, 1.14], "O66": [2.6, 4.1, 1.4], "O69": [2.13, 11.66, 6.57], "O70": [5.78, 5.54, 5.97], "O75": [8.8, 7.15, 2.25], "O77": [0.57, 2.6, 2.62], "O84": [4.6, 4.89, 3.32], "O88": [1.92, 2.36, 11.55], "O89": [3.04, 2.12, 3.81], "O90": [4.42, 6.05, 0.75], "O92": [0.94, 11.12, 4.29], "O94": [7.04, 9.85, 2.79], "O96": [5.45, 3.95, -0.11], "O97": [6.95, 6.04, 3.49], "O100": [4.06, -1.25, 7.72], "O104": [8.03, 6.81, 6.79], "Ta105": [5.22, 5.64, -1.23]}}, {"charge": "−1", "unpaired_electrons": 1, "carriers": "some trapped elsewhere in the film", "lowest_of_the_charges_tried_at_fermi_levels": "above 3.86 eV and below 4.22 eV", "formation_energy_in_r2scan_ev": 2.41, "correction_included_in_hse06_ev": 0.03, "bonds_of_the_added_Ta": "O at 1.83, O at 1.95, O at 1.96, O at 2.01, O at 2.09, O at 2.16 Å", "atoms_with_most_spin": [{"atom": "Nb4", "spin": 0.71, "from_the_added_atom_angstrom": 3.3, "bonds": "O at 1.86, O at 1.95, O at 2.05, O at 2.07, O at 2.07 Å"}], "other_minima": [{"uncorrected_energy_over_this_in_hse06_ev": 0.23, "unpaired_electrons": 1}], "unpaired_electrons_tried_in_either_method": [1], "starts": {"HSE06": 3, "r²SCAN": 12}, "largest_force_ev_per_angstrom": 0.03, "relaxed_positions_of_atoms_that_moved_over_0.15_angstrom": {"Nb4": [4.51, 4.22, 1.68], "Nb6": [2.38, 2.2, 2.16], "Nb7": [11.36, 4.05, 4.21], "Nb8": [8.31, 6.6, 0.28], "Nb13": [8.42, 4.98, 3.05], "O32": [2.45, 11.0, 11.46], "O33": [6.11, 8.62, 7.42], "O41": [12.69, 10.17, 8.51], "O43": [11.18, 3.27, 5.69], "O45": [4.29, 2.2, 1.26], "O46": [5.88, 4.94, 8.95], "O47": [11.67, 11.81, 1.88], "O49": [8.22, 4.46, 5.16], "O50": [5.03, 12.11, 11.48], "O52": [7.17, 3.47, 2.87], "O54": [2.0, 0.34, 1.63], "O55": [8.52, 4.93, 1.13], "O56": [8.67, 0.84, 4.73], "O69": [2.16, 11.64, 6.61], "O75": [8.79, 7.12, 2.27], "O77": [0.56, 2.65, 2.51], "O84": [4.58, 4.92, 3.4], "O88": [1.9, 2.34, 11.47], "O89": [3.02, 2.21, 3.74], "O90": [4.39, 6.07, 0.76], "O91": [8.67, 1.0, 1.82], "O94": [7.06, 9.87, 2.79], "O96": [5.46, 3.93, -0.12], "O97": [6.96, 6.06, 3.52], "O100": [4.13, -1.26, 7.73], "O104": [8.08, 6.81, 6.77], "Ta105": [5.2, 5.61, -1.19]}}, {"charge": "−2", "unpaired_electrons": 0, "carriers": "some trapped elsewhere in the film", "lowest_of_the_charges_tried_at_fermi_levels": "above 4.22 eV", "formation_energy_in_r2scan_ev": 5.75, "correction_included_in_hse06_ev": 0.14, "bonds_of_the_added_Ta": "O at 1.83, O at 1.96, O at 1.96, O at 2.00, O at 2.06, O at 2.17 Å", "trapped_pairs": [{"what": "a pair of electrons", "mainly_on": [{"atom": "Nb4", "share": 0.39, "from_the_added_atom_angstrom": 3.3, "bonds": "O at 1.88, O at 1.96, O at 2.05, O at 2.08, O at 2.15 Å"}, {"atom": "Nb6", "share": 0.21, "from_the_added_atom_angstrom": 5.4, "bonds": "O at 1.71, O at 1.99, O at 2.08, O at 2.09, O at 2.13 Å"}]}], "other_minima": [{"uncorrected_energy_over_this_in_hse06_ev": 0.0, "unpaired_electrons": 2}], "unpaired_electrons_tried_in_either_method": [0, 2], "starts": {"HSE06": 4, "r²SCAN": 12}, "largest_force_ev_per_angstrom": 0.025, "relaxed_positions_of_atoms_that_moved_over_0.15_angstrom": {"Nb2": [12.64, 1.13, 11.99], "Nb6": [2.53, 2.3, 2.24], "Nb7": [11.4, 3.99, 4.18], "Nb8": [8.3, 6.58, 0.3], "Nb10": [9.22, 1.14, 11.52], "Nb16": [5.62, 2.05, 11.21], "Nb23": [0.76, 10.39, 2.72], "Nb25": [7.04, 8.02, 2.86], "Nb26": [10.34, 7.75, 3.57], "O32": [2.46, 10.98, 11.46], "O33": [6.11, 8.64, 7.44], "O41": [12.68, 10.18, 8.53], "O42": [7.25, 1.55, 11.79], "O43": [11.29, 3.16, 5.65], "O45": [4.37, 2.12, 1.3], "O46": [5.9, 4.94, 8.94], "O47": [11.68, 11.8, 1.92], "O49": [8.25, 4.47, 5.18], "O50": [5.06, 12.11, 11.48], "O52": [7.16, 3.45, 2.89], "O54": [2.02, 0.39, 1.56], "O55": [8.53, 4.91, 1.14], "O61": [10.96, 1.96, 11.76], "O69": [2.16, 11.64, 6.64], "O72": [4.69, 11.3, 5.2], "O75": [8.79, 7.09, 2.28], "O77": [0.59, 2.69, 2.47], "O84": [4.55, 4.89, 3.42], "O88": [1.9, 2.34, 11.38], "O89": [2.96, 2.15, 3.89], "O94": [7.07, 9.85, 2.81], "O96": [5.42, 3.9, -0.14], "O97": [6.95, 6.03, 3.52], "O100": [4.11, -1.25, 7.75], "O104": [8.07, 6.8, 6.81], "Ta105": [5.17, 5.59, -1.19]}}], "notes_on_the_results": {"warnings": ["A later check found that this learned potential's quench tends to leave Nb₂O₅ too open. We haven't tested how that affects the defects."]}}